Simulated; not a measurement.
{"formula": "In3AsO7", "space_group": "C222_1", "property": "electronic permittivity and Born charges", "method": {"name": "HSE06 perturbation theory, with the ions held, on the structure from r²SCAN", "program": "dft", "known_error": "In our tests of HSE06 on 19 crystals without moments, the electronic permittivity was typically 2% from the measured one, and at worst 35% too low."}, "notes": ["Those differ slightly, which adds to the error of any difference between the runs, and can by itself fail a check.", "The indices and the reflectance, at normal incidence, hold well below the gap and above the vibrations, and the polarisability is by Clausius and Mossotti's relation. A single permittivity is a mean over directions, and the single index and the reflectance follow from the mean electronic permittivity. The principal indices are listed lowest first, and the birefringence is their spread.", "Tensors have x along a and y in the plane of a and b, and a Born tensor is that of the atom at its site's listed position, with a row for each direction of the field. An element's sites are numbered in the structure's order.", "The structure's stability wasn't tested in HSE06.", "The remaining notes are on the crystal's structure and ground state.", "The gap of an oxide of Zn, Cd, In or tetravalent Sn in r²SCAN is often half the real one."], "caution": "Some of these results are doubtful; see the notes after them.", "values": {"electronic_permittivity": 4.16, "refractive_index": 2.04, "principal_refractive_indices": [2.024, 2.037, 2.057], "birefringence": 0.032, "reflectance_below_the_gap": 0.117, "electronic_polarisability_Å3_per_formula_unit": 15.3, "electronic_permittivity_tensor": [[4.1, 0, 0], [0, 4.15, 0], [0, 0, 4.23]], "born_charges_e": [{"site": "In1", "mean": 3.58, "tensor": [[3.64, 0, 0], [0, 3.4, -0.18], [0, -0.06, 3.69]]}, {"site": "In2", "mean": 3.49, "tensor": [[3.28, -0.07, -0.07], [0.04, 3.63, -0.02], [-0.02, 0, 3.56]]}, {"site": "As", "mean": 4.94, "tensor": [[5.0, 0, 0], [0, 4.76, 0.25], [0, 0.7, 5.06]]}, {"site": "O1", "mean": -2.18, "tensor": [[-2.31, 0, 0.08], [0, -2.1, 0], [0.07, 0, -2.14]]}, {"site": "O2", "mean": -2.31, "tensor": [[-1.55, 0, -0.03], [0, -1.89, 0], [0.01, 0, -3.5]]}, {"site": "O3", "mean": -2.16, "tensor": [[-2.13, 0, 0.09], [0, -2.25, 0], [0.06, 0, -2.1]]}, {"site": "O4", "mean": -2.19, "tensor": [[-2.24, 0.53, -0.06], [0.53, -2.3, 0.08], [-0.11, 0.1, -2.04]]}, {"site": "O5", "mean": -2.23, "tensor": [[-2.37, 0.45, 0.05], [0.44, -2.3, -0.08], [0.11, -0.1, -2.01]]}]}, "structure": {"cell": {"a": 7.125, "b": 9.996, "c": 7.019}, "sites": [["In", "4a", 0.0196, 0, 0], ["In", "8c", 0.2379, 0.2652, 0.7522], ["As", "4a", 0.5015, 0, 0], ["O", "4b", 0, 0.1286, 0.25], ["O", "4b", 0, 0.5493, 0.25], ["O", "4b", 0, 0.86, 0.25], ["O", "8c", 0.1825, 0.3738, 0.0256], ["O", "8c", 0.1903, 0.3768, 0.4775]], "relaxed_in": "r²SCAN", "starting_structure": "a calculated one from the Alexandria database"}, "ground_state": {"method": "r²SCAN", "program": "dft", "energy_above_hull_meV_per_atom": 25, "magnetic_order": "none"}, "notes_on_the_results": {"notes": ["The field's k-mesh was a little too coarse. So HSE06's response is corrected by two thirds of the change that r²SCAN shows from that mesh to a converged one, since HSE06's electronic permittivity changed by about that share in our tests. Uncorrected, the mean electronic permittivity is 4.11.", "The remaining notes are on the crystal's structure and ground state.", "In a separate calculation of its elastic constants at 0 K, a strain lowered the structure's energy, so it came out mechanically unstable. These values are for it undistorted."]}, "run_times": {"this_property": ["HSE06 single point (22 atoms, 16 k-points): 17 s on 16 vCPUs (AMD EPYC).", "HSE06 DFPT permittivity and Born charges with their ground state (22 atoms, 16 k-points): 12 min on 16 vCPUs (AMD EPYC).", "r²SCAN DFPT permittivity and Born charges with their ground state (22 atoms, 16 k-points): 70 s on 16 vCPUs (AMD EPYC).", "r²SCAN DFPT permittivity and Born charges with their ground state (22 atoms, 60 k-points, further k-points of its own for the field's response): 2.1 min on 4 vCPUs (AMD EPYC 9R45).", "Together these used 3.8 vCPU-hours."]}}